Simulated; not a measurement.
{"formula": "TiFe3", "space_group": "P4/mmm", "property": "magnetic ground state among collinear orders", "method": {"name": "r²SCAN", "program": "dft", "known_error": "On metals of V to Ni other than oxides and halides in our tests, it told rightly whether a magnet has a net moment or is an antiferromagnet in 82 of 96, made strong magnets' net moments 14% too large on average, and gave moments to 13 of 22 that have no magnetic order. Its competing phases and elements may have used any of our builds. Put on one zero, their energies agreed within 0.13 meV per atom in nine of ten, but about one magnetic run in fifty ended in another state."}, "notes": ["The moments are spins alone, and a site's is that within a sphere whose radius is about 0.4 of its atom's shortest bond.", "A label such as Fe1 counts that element's sites, in the structure's order.", "Moments that are too large can reverse the polarisation's sign, as they do in iron.", "r²SCAN puts the magnetic metals Cr, Fe and Co too low in energy beside many of their compounds, so one that has been made can seem unstable, most of all where that element is among its competing phases.", "In our tests r²SCAN made most magnetic metals' net moments too large, a few by over half. A weak moment can be several times too large, and even a large one may not be real."], "caution": "Some of these results are doubtful; see the notes after them.", "structure": {"cell": {"a": 4.026, "c": 3.067}, "sites": [["Ti", "1a", 0, 0, 0], ["Fe", "1c", 0.5, 0.5, 0], ["Fe", "2e", 0, 0.5, 0.5]], "relaxed_in": "r²SCAN", "starting_structure": "a calculated one from the Alexandria database"}, "values": {"magnetic_order": "ferrimagnetic", "kind_of_order_is_decided_in_this_method": true, "net_moment_μB_per_formula_unit": 5.46, "magnetisation_T": 1.28, "site_moments_μB": {"Ti": -0.99, "Fe1": 2.71, "Fe2": 2.29}, "spin_polarisation_at_fermi_level_percent": -52, "list_of_orders": [{"order": "the ground state's order (spins opposed in all of the Fe2–Ti pairs at 2.53 Å, none of the Fe1–Fe2 pairs at 2.53 Å and none of the Fe2–Fe2 pairs at 2.85 Å)", "energy_meV_per_magnetic_atom": 0}, {"order": "spins opposed in 3/4 of the Fe2–Ti pairs at 2.53 Å, 1/4 of the Fe1–Fe2 pairs at 2.53 Å and half of the Fe2–Fe2 pairs at 2.85 Å (0.3 μB on Ti)", "energy_meV_per_magnetic_atom": 175}, {"order": "spins opposed in half of the Fe1–Fe2 pairs at 2.53 Å and half of the Fe2–Fe2 pairs at 2.85 Å (no moment on Ti)", "energy_meV_per_magnetic_atom": 282}]}, "ground_state": {"method": "r²SCAN", "program": "dft", "energy_above_hull_meV_per_atom": 43}, "notes_on_the_results": {"notes": ["By their coarse meshes of k-points, the list's energies can be several meV off.", "The polarisation is averaged over about 0.1 eV, and is negative since it favours the minority spin.", "This is the lowest state found from 20 collinear starts. The list's distances and energies, per Fe, are from rougher runs with fewer k-points, on the structure relaxed from parallel spins. Some spins of a parallel start turned over by themselves, so there is no relaxed parallel state to compare with. The list leaves out further states, from +304 up."]}}